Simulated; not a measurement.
{"formula": "SrFe4Am3O12", "space_group": "Pm", "property": "magnetic ground state among collinear orders", "method": {"name": "r²SCAN+U (U = 2.5 eV on Fe)", "program": "dft", "known_error": "On oxides and halides with a U in our tests, it told rightly whether a magnet has a net moment or is an antiferromagnet in 158 of 184, missed measured ordered moments by 0.3 μB on average, and gave an order to 10 of 11 that really have none."}, "notes": ["The moments are spins alone, and a site's is that within a sphere whose radius is about 0.4 of its atom's shortest bond.", "A label such as Fe1 counts that element's sites, in the structure's order.", "The values with spin–orbit coupling rest on a further run, with no atom moved and the spins started along c. All the others leave it out.", "The polarisation is averaged over about 0.1 eV.", "Nearly all the compounds of Am from which the hull is built are copies of like elements' compounds, so a missing competing phase is likelier than usual.", "A partly filled 5f shell has several states in r²SCAN, and a calculation can end in one that is up to 0.1 eV per atom above the lowest, with another gap and another ranking of the magnetic orders. In our tests against measurement, r²SCAN bound trivalent americium too weakly, by about 0.8 eV for each Am atom, and tetravalent by 0.4. So it can make americium divalent where it really isn't.", "The moments on americium are the spins alone, without the orbital moment. In trivalent americium, the usual kind, the orbital moment cancels the spin, so americium may really have no moment.", "The fillings of the 5f orbitals in these states weren't compared, so some of the difference between them may not be a coupling of the spins."], "caution": "Some of these results are doubtful; see the notes after them.", "values": {"magnetic_order": "ferrimagnetic", "kind_of_order_is_decided_in_this_method": true, "net_moment_μB_per_formula_unit": 17.0, "magnetisation_T": 0.84, "site_moments_μB": {"Fe1": [3.91, -3.91], "Fe2": [3.9, -3.9], "Am1": 5.26, "Am2": 5.14, "Am3": 5.21, "O5": -0.04, "O6": -0.06, "O7": -0.05, "O8": -0.04}, "spin_polarisation_at_fermi_level_percent": 100, "whole_band_gap_of_the_insulating_spin_eV": 2.71, "with_spin_orbit": {"sizes_of_spin_moments_μB": {"Fe": 3.9, "Am": {"from": 4.94, "to": 5.05}}, "net_spin_moment_μB_per_formula_unit": 16.49}, "without_it_on_the_same_k_points": {"sizes_of_spin_moments_μB": {"Fe": 3.9, "Am": {"from": 5.14, "to": 5.26}}, "net_spin_moment_μB_per_formula_unit": 17.0}, "list_of_orders": [{"order": "the ground state's order (spins opposed in half of the Am2–Fe1 pairs at 3.21 Å, half of the Am1–Fe2 pairs at 3.21 Å, none of the Am2–Am3 pairs at 3.84 Å, all of the Fe1–Fe2 pairs at 3.88 Å, all of the Fe2–Fe2 pairs at 3.89 Å, all of the Fe1–Fe1 pairs at 3.89 Å and none of the Am1–Am3 pairs at 3.92 Å)", "energy_meV_per_magnetic_atom": -149}, {"order": "spins opposed in half of the Am2–Fe1 pairs at 3.21 Å, half of the Am1–Fe2 pairs at 3.21 Å, all of the Am2–Am3 pairs at 3.84 Å, all of the Fe1–Fe2 pairs at 3.88 Å, all of the Fe2–Fe2 pairs at 3.89 Å, all of the Fe1–Fe1 pairs at 3.89 Å and none of the Am1–Am3 pairs at 3.92 Å", "energy_meV_per_magnetic_atom": -140}, {"order": "spins opposed in half of the Am2–Fe1 pairs at 3.21 Å, half of the Am1–Fe2 pairs at 3.21 Å, all of the Am2–Am3 pairs at 3.84 Å, all of the Fe1–Fe2 pairs at 3.88 Å, all of the Fe2–Fe2 pairs at 3.89 Å, all of the Fe1–Fe1 pairs at 3.89 Å and all of the Am1–Am3 pairs at 3.92 Å", "energy_meV_per_magnetic_atom": -139}, {"order": "Am opposed to Fe (spins opposed in all of the Am2–Fe1 pairs at 3.21 Å, all of the Am1–Fe2 pairs at 3.21 Å, none of the Am2–Am3 pairs at 3.84 Å, none of the Fe1–Fe2 pairs at 3.88 Å, none of the Fe2–Fe2 pairs at 3.89 Å, none of the Fe1–Fe1 pairs at 3.89 Å and none of the Am1–Am3 pairs at 3.92 Å)", "energy_meV_per_magnetic_atom": -45}, {"order": "parallel spins", "energy_meV_per_magnetic_atom": 0}]}, "structure": {"cell": {"a": 5.463, "b": 7.761, "c": 5.565, "beta": 90.22}, "sites": [["Sr", "1a", 0.0032, 0, -0.0107], ["Fe", "2c", 0.0048, 0.2502, 0.5261], ["Fe", "2c", 0.5116, 0.25, 0.0213], ["Am", "1a", 0.5052, 0, 0.4795], ["Am", "1b", 0.0104, 0.5, 0.0678], ["Am", "1b", 0.5047, 0.5, 0.5623], ["O", "1a", 0.0893, 0, 0.5365], ["O", "1a", 0.458, 0, 0.0546], ["O", "1b", 0.5954, 0.5, -0.0119], ["O", "1b", 0.9301, 0.5, 0.5104], ["O", "2c", 0.2039, 0.2992, 0.8298], ["O", "2c", 0.314, 0.2924, 0.3293], ["O", "2c", 0.6886, 0.2149, 0.7041], ["O", "2c", 0.8136, 0.2343, 0.2203]], "relaxed_in": "r²SCAN+U (U = 2.5 eV on Fe)", "starting_structure": "a guess, made by putting other elements into another crystal's structure, with its cell estimated from like compounds, by learned potentials and a fit to DFT's volumes"}, "ground_state": {"method": "r²SCAN+U", "program": "dft", "energy_above_hull_meV_per_atom": 31}, "notes_on_the_results": {"notes": ["By their coarse meshes of k-points, the list's energies can be several meV off.", "Spins are opposed in half of the Am1–Fe2 pairs at 3.20 Å and in half of the Am2–Fe1 pairs at 3.20 Å. The pairs that O bridges at over 140° are Fe–O–Fe at 3.86 to 3.95 Å (145 to 160°), all opposed; and Am–O–Am at 5.25 Å (157°) and 5.29 Å (163°), all parallel.", "This is the lowest state found from 56 collinear starts. The list's distances and energies, per Fe or Am atom, are from rougher runs with fewer k-points, on the structure relaxed from parallel spins. With the two compared states relaxed and with the full k-points, this state lies 151 meV per Fe or Am atom below parallel spins. The list leaves out further states, from −132 up.", "The electrons with a U may settle in several states, and this is the lowest that a search found in this cell.", "It is a half-metal, with its gap in the minority spin. r²SCAN puts the filled 5f levels of americium too high and the empty ones too low, which can close a gap, and then makes its magnetic order and spin polarisation unreliable.", "The crystal comes out as a metal with its U, which suits insulators: a U favours moments, and an order of charges or orbitals that would open a gap can be missed."]}}